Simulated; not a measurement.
{"formula": "YPd4Ga8", "space_group": "I4/mmm", "property": "orbital make-up of the electronic states", "method": {"name": "r²SCAN, with Löwdin's projections of the states", "program": "our DFT code", "known_error": "In our tests on 61 crystals, our DFT code and VASP agreed within 0.05 eV on a centre and 1 point on a share nine times in ten, but another choice of orbitals often changes a share by 10 to 60% of itself, and typically moves a centre by 0.1 eV, or by 0.3 for an early metal's d and 0.7 for a metal's p."}, "notes": ["Our DFT code projects the states on free atoms' orbitals, made orthogonal by Löwdin's method, and our own script averages over energy, so counts and shares are approximate.", "A shell's centre is the mean energy of the middle 80% of its filled states, over all its element's atoms, and its marks are the means around their 10% and 90% points. Its count includes its share of the bonds, so a formally empty shell has one too.", "Energies are from the Fermi level, and states are counted down to −12 eV, or −17 for Y 4d, Ga 4s and Ga 4p. A shell may have gaps between its marks, so its centre is a mean and needn't be a level. Weight in a distant band can pull a mark far out, and the centre too.", "Densities of states are of both spins, and are converged to about 5%, except beside narrow peaks and in dips. Those at the Fermi level are averaged over about 0.1 eV, so beside a steep edge they take in its tail.", "The rest of the states lies in shells that aren't named, such as most elements' outer s, or in no orbital, as between the atoms. Most metals' empty p shells aren't projected on, so their neighbours' counts and shares take in part of that weight.", "The d shell of Y is wide enough to take in part of the neighbours' states, so its weight in the filled states and at the Fermi level can be too high."], "values": {"filled_shells": {"Y 4d": {"electrons_per_atom": 2.1, "centre_eV": -2.6, "lower_mark_eV": -7.3, "upper_mark_eV": -0.3}, "Pd 4d": {"electrons_per_atom": 9.3, "centre_eV": -3.91, "lower_mark_eV": -5.9, "upper_mark_eV": -2.1}, "Ga 4s": {"electrons_per_atom": 1.0, "centre_eV": -6.94, "lower_mark_eV": -10.3, "upper_mark_eV": -1.8}, "Ga 4p": {"electrons_per_atom": 2.1, "centre_eV": -4.14, "lower_mark_eV": -8.8, "upper_mark_eV": -0.9}}, "states_at_the_fermi_level_per_eV_per_atom": 0.27, "mean_states_per_eV_per_atom_in_ranges_from_the_fermi_level": {"−1.5 to 0 eV": 0.37, "−0.3 to 0 eV": 0.28, "0 to 0.3 eV": 0.31, "0 to 1.5 eV": 0.32}, "shares_at_the_fermi_level_percent": {"Ga 4p": 39, "Pd 4d": 24, "Y 4d": 19, "Ga 4s": 13, "the rest": 5}, "states_at_the_fermi_level_per_eV_per_atom_of_its_element": {"Y 4d": 0.66, "Pd 4d": 0.21, "Ga 4s": 0.059, "Ga 4p": 0.17}}, "structure": {"cell": {"a": 8.736, "c": 5.533}, "sites": [["Y", "2a", 0, 0, 0], ["Pd", "8f", 0.25, 0.25, 0.25], ["Ga", "8i", 0.3493, 0, 0], ["Ga", "8j", 0.2812, 0.5, 0]], "relaxed_in": "r²SCAN", "starting_structure": "a calculated one from the Alexandria database"}, "ground_state": {"method": "r²SCAN", "program": "our DFT code", "energy_above_hull_meV_per_atom": 55, "magnetic_order": "none"}, "notes_on_the_results": {"notes": ["Within 1.5 eV of the Fermi level the density of states, per eV and atom and averaged over about 0.1 eV, is highest (0.44) at the lower end of that range. Within 1.5 eV of the Fermi level it is lowest (0.26) at +0.90 eV."]}, "run_times": {"this_property": ["Our DFT code, r²SCAN single point with density of states (13 atoms, 8×8×8 k-mesh, 14×14×14 k-mesh for the density of states): 41 s on 16 vCPUs (AMD EPYC)."]}}